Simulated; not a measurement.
{"material": "Al₀.₅Ga₀.₅As/Hg₀.₁₈₇₅Zn₀.₈₁₂₅S₀.₃₇₅Se₀.₆₂₅ on Ge(110)", "family": "junctions between semiconductors of different families", "design": {"substrate": "Ge", "face": "110", "first": "Al0.5Ga0.5As", "second": "Hg0.1875Zn0.8125S0.375Se0.625"}, "junction": "Al₀.₅Ga₀.₅As/Hg₀.₁₈₇₅Zn₀.₈₁₂₅S₀.₃₇₅Se₀.₆₂₅ on Ge(110)", "substrate": "Ge", "face": "110", "method": "VASP. Each layer is strained to the substrate's lattice and relaxed in r²SCAN+rVV10. Its band edges are HSE06's, plus the shift that spin–orbit coupling gives the valence edge in r²SCAN. A superlattice of the two, relaxed in r²SCAN, lines them up. An alloy's conduction edge is the centre of its lowest unfolded valley. Its valence edge comes from the centre of its cell's three top levels, split again by the standard three-band formula, with its parents' calculated splitting under this strain and the cell's own strength of spin–orbit coupling.", "check_against_measurements": {"summary": "Against 14 measured junctions between families, the barrier for holes missed by 0.38 eV on average and by up to 0.75. Ten have germanium or its tin alloy as one side, six of them from one laboratory, and all ten steps came out too large in size. Only two join a III–V to a II–VI, and both came out about 0.2 eV too small. The other two, with silicon and copper chloride, came out 0.6 eV too small, and silicon-rich layers were left out of these rules after that was seen. Ten were measured on (001), where the offset depends on the interface's make-up, and all were calculated on (110). Barriers for electrons missed by 0.34 on average, their changes were no better than predicting none, and the gaps weren't scored.", "properties": {"barrier for holes": {"bar": "missed, with values 0.38 eV off on average against a bar of 0.34, though its error in a change is 0.17 where predicting no change has 0.49", "least_change_taken_as_resolved": "0.65 eV"}}, "failed": {"barrier for electrons": "an error in a change of 0.34 eV, against a bar of 0.17 and 0.33 for predicting no change"}}, "limits": "The atoms are at rest and the interfaces abrupt. Each layer is taken as coherent and uniform, whether or not it could be grown so. This method's gaps are mostly too small, by up to about 0.3 eV in cubic III–V compounds, 0.5 in cubic II–VI ones and 0.9 in ZnO, so it can close a narrow gap that is really open. Real interfaces between families mix and dope each other, which is left out. Against the centre of the top levels in cells of 256 atoms, in r²SCAN without spin–orbit coupling, an alloy's valence edge was mostly within 0.04 eV, but up to 0.12 too low in alloys of very unlike anions, whose highest, partly localised level lay up to 0.18 above it. The small cell also mixes the valleys, so the conduction edge can lie 0.3 eV above the cell's lowest level, and is then uncertain by about 0.1.", "definition": "A barrier is the step in energy that a carrier meets in passing from the first layer into the second, as the mean of the superlattice's two interfaces. For electrons it is the second layer's conduction edge less the first's, and for holes the first layer's valence edge less the second's.", "barriers_eV": {"HSE06": {"electrons": -0.79, "holes": 0.751}, "HSE06 with spin–orbit coupling": {"electrons": -0.79, "holes": 0.769}}, "alignment_as_calculated": "of type II, with electrons in the second layer and holes in the first, whose edges lie 1.15 eV apart", "first_layer": {"material": "Al0.5Ga0.5As", "cell": "one special quasirandom structure of 32 atoms", "unstrained_a_by_Vegards_law_A": 5.658, "mean_strain_in_plane_percent": -0.14, "strain_along_growth_axis_percent": 0.09, "mean_tensile_stress_in_plane_GPa": -0.3, "mean_bond_lengths_A": {"Al–As": 2.448, "Ga–As": 2.449}, "band_gap_eV": {"HSE06": 2.041, "HSE06 with spin–orbit coupling": 1.941}, "HSE06_valleys_above_conduction_edge_eV": {"X": [0.02, 0.02, 0.0], "Δ": [0.09, 0.09, 0.07], "Γ": [0.08], "L": [0.23, 0.23, 0.21, 0.21]}, "splitting_of_top_two_valence_bands_from_its_parents_under_this_strain_eV": 0.012, "small_cells_own_highest_level_above_the_valence_edge_eV": -0.002, "structure_before_relaxing": {"cell_A": [[7.99, 0.0, 0.0], [0.0, 11.3, 0.0], [0.0, 0.0, 8.008]], "symbols": ["Al", "As", "Al", "As", "Ga", "As", "Al", "As", "Al", "As", "Al", "As", "Al", "As", "Ga", "As", "Ga", "As", "Al", "As", "Ga", "As", "Ga", "As", "Al", "As", "Ga", "As", "Ga", "As", "Ga", "As"], "positions_A": [[0.0, 0.0, 1.001], [0.0, 1.412, 3.003], [1.998, 2.825, 3.003], [1.998, 4.238, 1.001], [0.0, 0.0, 5.005], [0.0, 1.412, 7.007], [1.998, 2.825, 7.007], [1.998, 4.238, 5.005], [0.0, 5.65, 1.001], [0.0, 7.062, 3.003], [1.998, 8.475, 3.003], [1.998, 9.888, 1.001], [0.0, 5.65, 5.005], [0.0, 7.062, 7.007], [1.998, 8.475, 7.007], [1.998, 9.888, 5.005], [3.995, 0.0, 1.001], [3.995, 1.412, 3.003], [5.993, 2.825, 3.003], [5.993, 4.238, 1.001], [3.995, 0.0, 5.005], [3.995, 1.412, 7.007], [5.993, 2.825, 7.007], [5.993, 4.238, 5.005], [3.995, 5.65, 1.001], [3.995, 7.062, 3.003], [5.993, 8.475, 3.003], [5.993, 9.888, 1.001], [3.995, 5.65, 5.005], [3.995, 7.062, 7.007], [5.993, 8.475, 7.007], [5.993, 9.888, 5.005]]}, "structure_after_relaxing": {"cell_A": [[7.99, 0.0, 0.0], [0.0, 11.3, 0.0], [0.0, 0.0, 8.009]], "symbols": ["Al", "As", "Al", "As", "Ga", "As", "Al", "As", "Al", "As", "Al", "As", "Al", "As", "Ga", "As", "Ga", "As", "Al", "As", "Ga", "As", "Ga", "As", "Al", "As", "Ga", "As", "Ga", "As", "Ga", "As"], "positions_A": [[-0.0, -0.0, 1.0], [0.0, 1.411, 3.003], [1.998, 2.824, 3.005], [1.997, 4.237, 1.002], [-0.001, -0.0, 5.007], [0.001, 1.412, 7.008], [1.998, 2.828, 7.007], [1.997, 4.238, 5.005], [-0.001, 5.653, 1.0], [0.001, 7.063, 3.003], [1.998, 8.477, 3.004], [1.997, 9.887, 1.001], [-0.001, 5.656, 5.007], [-0.0, 7.063, 7.008], [1.999, 8.479, 7.006], [1.998, 9.888, 5.005], [3.997, -0.003, 1.0], [3.995, 1.41, 3.003], [5.992, 2.821, 3.004], [5.993, 4.236, 1.002], [3.996, -0.001, 5.007], [3.994, 1.411, 7.008], [5.991, 2.823, 7.006], [5.994, 4.237, 5.004], [3.996, 5.649, 1.001], [3.994, 7.061, 3.003], [5.991, 8.476, 3.004], [5.994, 9.886, 1.001], [3.997, 5.653, 5.007], [3.995, 7.062, 7.009], [5.991, 8.478, 7.007], [5.992, 9.887, 5.006]]}}, "second_layer": {"material": "Hg0.1875Zn0.8125S0.375Se0.625", "cell": "one special quasirandom structure of 32 atoms", "unstrained_a_by_Vegards_law_A": 5.642, "mean_strain_in_plane_percent": 0.14, "strain_along_growth_axis_percent": -0.34, "mean_tensile_stress_in_plane_GPa": 0.2, "mean_bond_lengths_A": {"Hg–S": 2.551, "Hg–Se": 2.622, "Zn–S": 2.35, "Zn–Se": 2.448}, "band_gap_eV": {"HSE06": 2.002, "HSE06 with spin–orbit coupling": 1.92}, "HSE06_valleys_above_conduction_edge_eV": {"Γ": [0.0], "L": [1.38, 1.36, 1.45, 1.44], "X": [1.84, 1.92, 1.8], "Δ": [1.96, 2.02, 1.88]}, "splitting_of_top_two_valence_bands_from_its_parents_under_this_strain_eV": 0.009, "small_cells_own_highest_level_above_the_valence_edge_eV": 0.04, "structure_before_relaxing": {"cell_A": [[7.99, 0.0, 0.0], [0.0, 11.3, 0.0], [0.0, 0.0, 7.972]], "symbols": ["Zn", "S", "Zn", "Se", "Zn", "S", "Zn", "Se", "Zn", "S", "Zn", "Se", "Zn", "Se", "Zn", "S", "Zn", "S", "Zn", "Se", "Hg", "Se", "Zn", "Se", "Zn", "Se", "Hg", "Se", "Hg", "Se", "Zn", "S"], "positions_A": [[0.0, 0.0, 0.997], [0.0, 1.412, 2.99], [1.998, 2.825, 2.99], [1.998, 4.238, 0.997], [0.0, 0.0, 4.983], [0.0, 1.412, 6.976], [1.998, 2.825, 6.976], [1.998, 4.238, 4.983], [0.0, 5.65, 0.997], [0.0, 7.062, 2.99], [1.998, 8.475, 2.99], [1.998, 9.888, 0.997], [0.0, 5.65, 4.983], [0.0, 7.062, 6.976], [1.998, 8.475, 6.976], [1.998, 9.888, 4.983], [3.995, 0.0, 0.997], [3.995, 1.412, 2.99], [5.993, 2.825, 2.99], [5.993, 4.238, 0.997], [3.995, 0.0, 4.983], [3.995, 1.412, 6.976], [5.993, 2.825, 6.976], [5.993, 4.238, 4.983], [3.995, 5.65, 0.997], [3.995, 7.062, 2.99], [5.993, 8.475, 2.99], [5.993, 9.888, 0.997], [3.995, 5.65, 4.983], [3.995, 7.062, 6.976], [5.993, 8.475, 6.976], [5.993, 9.888, 4.983]]}, "structure_after_relaxing": {"cell_A": [[7.99, 0.0, 0.0], [0.0, 11.3, 0.0], [0.0, 0.0, 7.952]], "symbols": ["Zn", "S", "Zn", "Se", "Zn", "S", "Zn", "Se", "Zn", "S", "Zn", "Se", "Zn", "Se", "Zn", "S", "Zn", "S", "Zn", "Se", "Hg", "Se", "Zn", "Se", "Zn", "Se", "Hg", "Se", "Hg", "Se", "Zn", "S"], "positions_A": [[0.026, 0.124, 0.994], [0.002, 1.367, 2.985], [1.968, 2.7, 2.932], [1.972, 4.208, 0.991], [0.019, 0.049, 4.973], [0.024, 1.373, 6.956], [1.896, 2.762, 6.986], [1.864, 4.06, 4.95], [0.021, 5.676, 1.046], [0.123, 6.956, 2.993], [1.872, 8.502, 3.017], [1.961, 9.944, 1.015], [0.027, 5.652, 4.919], [-0.001, 7.056, 6.952], [1.94, 8.561, 6.922], [1.831, 9.831, 4.95], [3.962, 0.065, 1.05], [3.992, 1.489, 2.887], [6.022, 2.702, 2.933], [6.021, 4.241, 1.009], [3.953, -0.052, 4.94], [3.999, 1.522, 7.053], [6.126, 2.766, 6.997], [6.147, 4.082, 4.948], [3.977, 5.622, 0.965], [3.858, 7.094, 2.896], [6.076, 8.477, 2.99], [6.012, 10.06, 0.898], [4.001, 5.563, 5.035], [3.999, 7.232, 7.06], [6.053, 8.563, 6.924], [6.142, 9.948, 5.067]]}}, "superlattice_before_relaxing": {"cell_A": [[7.99, 0.0, 0.0], [0.0, 11.3, 0.0], [0.0, 0.0, 31.922]], "symbols": ["Al", "As", "Al", "As", "Ga", "As", "Al", "As", "Al", "As", "Al", "As", "Al", "As", "Ga", "As", "Ga", "As", "Al", "As", "Ga", "As", "Ga", "As", "Al", "As", "Ga", "As", "Ga", "As", "Ga", "As", "Al", "As", "Al", "As", "Ga", "As", "Al", "As", "Al", "As", "Al", "As", "Al", "As", "Ga", "As", "Ga", "As", "Al", "As", "Ga", "As", "Ga", "As", "Al", "As", "Ga", "As", "Ga", "As", "Ga", "As", "Zn", "S", "Zn", "Se", "Zn", "S", "Zn", "Se", "Zn", "S", "Zn", "Se", "Zn", "Se", "Zn", "S", "Zn", "S", "Zn", "Se", "Hg", "Se", "Zn", "Se", "Zn", "Se", "Hg", "Se", "Hg", "Se", "Zn", "S", "Zn", "S", "Zn", "Se", "Zn", "S", "Zn", "Se", "Zn", "S", "Zn", "Se", "Zn", "Se", "Zn", "S", "Zn", "S", "Zn", "Se", "Hg", "Se", "Zn", "Se", "Zn", "Se", "Hg", "Se", "Hg", "Se", "Zn", "S"], "positions_A": [[7.99, 11.3, 1.0], [0.0, 1.411, 3.003], [1.998, 2.824, 3.005], [1.997, 4.237, 1.002], [7.989, 11.3, 5.007], [0.001, 1.412, 7.008], [1.998, 2.828, 7.007], [1.997, 4.238, 5.005], [7.989, 5.653, 1.0], [0.001, 7.063, 3.003], [1.998, 8.477, 3.004], [1.997, 9.887, 1.001], [7.99, 5.656, 5.007], [7.99, 7.063, 7.008], [1.999, 8.479, 7.006], [1.998, 9.888, 5.005], [3.997, 11.297, 1.0], [3.995, 1.41, 3.003], [5.992, 2.821, 3.004], [5.993, 4.236, 1.002], [3.996, 11.299, 5.007], [3.994, 1.411, 7.008], [5.991, 2.823, 7.006], [5.994, 4.237, 5.004], [3.996, 5.649, 1.001], [3.994, 7.061, 3.003], [5.991, 8.476, 3.004], [5.994, 9.886, 1.001], [3.997, 5.653, 5.007], [3.995, 7.062, 7.009], [5.991, 8.478, 7.007], [5.992, 9.887, 5.006], [7.99, 11.3, 9.009], [0.0, 1.411, 11.012], [1.998, 2.824, 11.014], [1.997, 4.237, 9.011], [7.989, 11.3, 13.016], [0.001, 1.412, 15.017], [1.998, 2.828, 15.016], [1.997, 4.238, 13.014], [7.989, 5.653, 9.009], [0.001, 7.063, 11.012], [1.998, 8.477, 11.013], [1.997, 9.887, 9.01], [7.99, 5.656, 13.016], [7.99, 7.063, 15.017], [1.999, 8.479, 15.015], [1.998, 9.888, 13.014], [3.997, 11.297, 9.009], [3.995, 1.41, 11.012], [5.992, 2.821, 11.013], [5.993, 4.236, 9.011], [3.996, 11.299, 13.016], [3.994, 1.411, 15.017], [5.991, 2.823, 15.015], [5.994, 4.237, 13.013], [3.996, 5.649, 9.01], [3.994, 7.061, 11.012], [5.991, 8.476, 11.013], [5.994, 9.886, 9.01], [3.997, 5.653, 13.016], [3.995, 7.062, 15.018], [5.991, 8.478, 15.016], [5.992, 9.887, 13.015], [0.026, 0.124, 17.012], [0.002, 1.367, 19.003], [1.968, 2.7, 18.95], [1.972, 4.208, 17.009], [0.019, 0.049, 20.991], [0.024, 1.373, 22.974], [1.896, 2.762, 23.004], [1.864, 4.06, 20.968], [0.021, 5.676, 17.064], [0.123, 6.956, 19.011], [1.872, 8.502, 19.035], [1.961, 9.944, 17.033], [0.027, 5.652, 20.937], [7.989, 7.056, 22.97], [1.94, 8.561, 22.94], [1.831, 9.831, 20.967], [3.962, 0.065, 17.068], [3.992, 1.489, 18.905], [6.022, 2.702, 18.951], [6.021, 4.241, 17.027], [3.953, 11.248, 20.958], [3.999, 1.522, 23.071], [6.126, 2.766, 23.015], [6.147, 4.082, 20.966], [3.977, 5.622, 16.983], [3.858, 7.094, 18.914], [6.076, 8.477, 19.008], [6.012, 10.06, 16.916], [4.001, 5.563, 21.053], [3.999, 7.232, 23.078], [6.053, 8.563, 22.942], [6.142, 9.948, 21.085], [0.026, 0.124, 24.964], [0.002, 1.367, 26.955], [1.968, 2.7, 26.902], [1.972, 4.208, 24.962], [0.019, 0.049, 28.943], [0.024, 1.373, 30.926], [1.896, 2.762, 30.957], [1.864, 4.06, 28.92], [0.021, 5.676, 25.016], [0.123, 6.956, 26.963], [1.872, 8.502, 26.987], [1.961, 9.944, 24.986], [0.027, 5.652, 28.889], [7.989, 7.056, 30.922], [1.94, 8.561, 30.893], [1.831, 9.831, 28.92], [3.962, 0.065, 25.02], [3.992, 1.489, 26.857], [6.022, 2.702, 26.904], [6.021, 4.241, 24.979], [3.953, 11.248, 28.91], [3.999, 1.522, 31.023], [6.126, 2.766, 30.968], [6.147, 4.082, 28.918], [3.977, 5.622, 24.935], [3.858, 7.094, 26.866], [6.076, 8.477, 26.96], [6.012, 10.06, 24.869], [4.001, 5.563, 29.005], [3.999, 7.232, 31.03], [6.053, 8.563, 30.894], [6.142, 9.948, 29.038]]}, "superlattice_after_relaxing": {"cell_A": [[7.99, 0.0, 0.0], [0.0, 11.3, 0.0], [0.0, 0.0, 31.922]], "symbols": ["Al", "As", "Al", "As", "Ga", "As", "Al", "As", "Al", "As", "Al", "As", "Al", "As", "Ga", "As", "Ga", "As", "Al", "As", "Ga", "As", "Ga", "As", "Al", "As", "Ga", "As", "Ga", "As", "Ga", "As", "Al", "As", "Al", "As", "Ga", "As", "Al", "As", "Al", "As", "Al", "As", "Al", "As", "Ga", "As", "Ga", "As", "Al", "As", "Ga", "As", "Ga", "As", "Al", "As", "Ga", "As", "Ga", "As", "Ga", "As", "Zn", "S", "Zn", "Se", "Zn", "S", "Zn", "Se", "Zn", "S", "Zn", "Se", "Zn", "Se", "Zn", "S", "Zn", "S", "Zn", "Se", "Hg", "Se", "Zn", "Se", "Zn", "Se", "Hg", "Se", "Hg", "Se", "Zn", "S", "Zn", "S", "Zn", "Se", "Zn", "S", "Zn", "Se", "Zn", "S", "Zn", "Se", "Zn", "Se", "Zn", "S", "Zn", "S", "Zn", "Se", "Hg", "Se", "Zn", "Se", "Zn", "Se", "Hg", "Se", "Hg", "Se", "Zn", "S"], "positions_A": [[7.995, 11.385, 1.01], [0.002, 1.533, 2.981], [1.998, 2.946, 3.014], [1.992, 4.318, 0.999], [7.989, 11.398, 4.983], [0.001, 1.507, 6.992], [1.993, 2.927, 7.01], [1.995, 4.341, 5.02], [7.988, 5.7, 1.027], [0.001, 7.16, 2.989], [1.994, 8.577, 2.991], [1.975, 9.965, 0.983], [7.988, 5.755, 5.0], [7.988, 7.158, 7.005], [1.994, 8.578, 7.007], [1.997, 9.98, 5.001], [3.997, 11.307, 1.12], [3.993, 1.525, 3.031], [5.992, 2.94, 3.005], [6.003, 4.305, 0.981], [3.994, 11.396, 5.02], [3.988, 1.511, 7.013], [5.99, 2.917, 7.008], [5.992, 4.337, 5.014], [4.002, 5.7, 1.033], [3.993, 7.156, 3.0], [5.993, 8.574, 3.019], [6.02, 9.97, 1.025], [3.996, 5.754, 5.01], [3.993, 7.162, 7.008], [5.991, 8.574, 7.01], [5.991, 9.984, 5.015], [7.989, 11.402, 8.998], [-0.002, 1.504, 11.006], [1.992, 2.921, 11.014], [1.992, 4.331, 9.013], [7.987, 11.396, 13.018], [0.01, 1.488, 15.018], [1.991, 2.883, 14.941], [1.992, 4.355, 13.003], [7.986, 5.747, 9.007], [-0.003, 7.156, 11.01], [1.992, 8.572, 11.014], [1.991, 9.985, 9.014], [7.985, 5.766, 13.027], [7.984, 7.11, 15.068], [1.992, 8.498, 14.973], [1.994, 9.978, 13.025], [3.993, 11.392, 9.006], [3.99, 1.507, 11.004], [5.99, 2.916, 11.016], [5.992, 4.33, 9.014], [3.992, 11.398, 13.006], [3.975, 1.486, 15.002], [5.989, 2.846, 14.937], [5.99, 4.347, 13.011], [3.993, 5.739, 8.998], [3.99, 7.161, 10.986], [5.989, 8.57, 10.993], [5.994, 9.988, 9.003], [3.993, 5.767, 12.993], [3.993, 7.109, 15.023], [5.991, 8.499, 14.921], [5.989, 9.982, 12.988], [0.025, 0.079, 16.974], [-0.0, 1.243, 19.025], [1.965, 2.569, 18.949], [1.98, 4.138, 17.02], [0.023, -0.064, 21.01], [0.027, 1.273, 22.984], [1.905, 2.661, 22.999], [1.871, 3.955, 20.955], [0.011, 5.66, 17.008], [0.128, 6.852, 19.025], [1.876, 8.398, 19.04], [1.978, 9.872, 17.054], [0.032, 5.549, 20.947], [8.002, 6.957, 22.974], [1.957, 8.459, 22.942], [1.843, 9.73, 20.971], [3.959, 0.069, 16.946], [3.998, 1.38, 18.879], [6.027, 2.586, 18.947], [6.005, 4.175, 17.045], [3.967, 11.15, 20.937], [4.004, 1.418, 23.061], [6.127, 2.668, 23.004], [6.15, 3.981, 20.954], [3.982, 5.604, 16.909], [3.858, 6.997, 18.904], [6.079, 8.373, 18.981], [5.993, 9.98, 16.895], [4.006, 5.47, 21.045], [4.011, 7.124, 23.084], [6.063, 8.463, 22.944], [6.149, 9.833, 21.076], [0.027, 0.022, 24.972], [0.003, 1.265, 26.965], [1.971, 2.595, 26.912], [1.974, 4.101, 24.967], [0.017, -0.059, 28.945], [0.015, 1.295, 30.954], [1.896, 2.759, 31.09], [1.859, 3.927, 28.948], [0.023, 5.574, 25.012], [0.12, 6.857, 26.964], [1.876, 8.401, 26.983], [1.967, 9.843, 24.985], [0.032, 5.529, 28.872], [7.992, 7.005, 30.875], [1.94, 8.567, 30.94], [1.836, 9.742, 28.903], [3.965, -0.029, 25.012], [3.995, 1.383, 26.862], [6.023, 2.597, 26.895], [6.021, 4.138, 24.974], [3.954, 11.168, 28.938], [4.004, 1.456, 31.053], [6.119, 2.765, 31.048], [6.151, 3.965, 28.914], [3.977, 5.526, 24.948], [3.856, 6.979, 26.899], [6.065, 8.381, 26.981], [6.014, 9.954, 24.876], [3.996, 5.427, 29.033], [4.0, 7.173, 31.019], [6.058, 8.568, 31.002], [6.139, 9.853, 29.064]]}, "run_times": ["r²SCAN+rVV10 relaxation of a strained layer in VASP, 2 runs (32 atoms): 560 to 2,074 s each on 16 vCPUs (Intel Xeon).", "r²SCAN and HSE06 levels of a strained layer in VASP, 2 runs (32 atoms): 733 to 1,534 s each on 16 vCPUs (AMD EPYC, Intel Xeon).", "r²SCAN levels of a strained layer, without and with spin–orbit coupling, in VASP, 2 runs (32 atoms): 337 to 522 s each on 16 vCPUs (AMD EPYC).", "r²SCAN relaxation of the superlattice in VASP (128 atoms): 2,519 s on 60 vCPUs (AMD EPYC)."]}